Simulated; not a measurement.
{"formula": "Lu4Hf3O12", "space_group": "P-1", "property": "point defect", "of": {"defect": "Cr on Hf's site", "site": ["Hf", "1a", 0, 0, 0]}, "method": {"name": "r²SCAN supercell at one k-point, searched from several starting structures in PBEsol, corrected for its size, and set against HSE06's band edges", "program": "VASP 6.6.1, with our DFT code for the band edges and the permittivity, and pydefect 0.10.1 for the correction", "known_error": "Twenty-nine levels of Ti to Cu, nearly all in tetrahedral semiconductors, were 0.2 eV from measured ones on average, but both in gaps of over 3.5 eV were 0.8 too high; formation energies were 0.5 eV off for Schottky and Frenkel pairs, nearly all in halides, and a like calculation of neutral oxygen vacancies was 0.8 eV off."}, "notes": ["The band edges are HSE06's, by our DFT code, 6.2 eV apart. Aligned by the mean electrostatic potential, HSE06's valence-band top lies 0.82 eV below r²SCAN's, and its conduction-band bottom 0.32 eV above r²SCAN's, whose gap is 5.06 eV with the supercell's settings. These values leave out spin–orbit coupling, which narrows the ground state's gap by 0.15 eV. Unless it is said below, a deep level stays put while those edges move, so its depth changes by that edge's shift.", "Only the nearest neighbours are listed, so longer bonds may be left out.", "The remaining notes are on the crystal's structure and ground state.", "The gap in r²SCAN is typically 20 to 30% too narrow, by our tests.", "With spin–orbit coupling a gap in r²SCAN is usually too narrow, so it needn't be nearer the real one than the gap without."], "caution": "Some of these results are doubtful; see the notes after them.", "structure": {"cell": {"a": 6.237, "b": 6.259, "c": 6.438, "alpha": 99.86, "beta": 98.75, "gamma": 99.48}, "sites": [["Lu", "2i", 0.3063, 0.1349, 0.6112], ["Lu", "2i", 0.3882, 0.6986, 0.8662], ["Hf", "1a", 0, 0, 0], ["Hf", "2i", 0.1509, 0.6039, 0.3291], ["O", "2i", 0.0284, 0.6771, 0.8864], ["O", "2i", 0.0822, 0.9185, 0.3075], ["O", "2i", 0.1721, 0.4267, 0.5736], ["O", "2i", 0.3157, 0.0699, 0.941], ["O", "2i", 0.4142, 0.5812, 0.1787], ["O", "2i", 0.4149, 0.8116, 0.5681]], "relaxed_in": "r²SCAN", "starting_structure": "a guess, made by putting other elements into another crystal's structure, and relaxing or resizing it with learned potentials"}, "values": {"stable_charges": null, "transition_levels": null}, "ground_state": {"method": "r²SCAN", "program": "our DFT code", "energy_above_hull_meV_per_atom": 0, "magnetic_order": "none"}, "notes_on_the_results": {"notes": ["Charges from +2 to −2 were calculated, in a supercell of 76 atoms whose images lie 9.5 Å apart. There, at one mean-value k-point, away from Γ, VASP relaxed 37 defect structures with PBEsol, and then, with r²SCAN, the best at each charge that the defect held. A relaxation stops, often at its first step in the second functional, once it is predicted to gain under 4 meV more in the first or 8 meV in the second, and that gain is counted. One that runs out of steps may have up to 50 meV left. The size correction (after Kumagai and Oba) uses a static permittivity of 16.2 to 19.9 by axis. Of two sites it is on the one that is lowest at a charge of +2, by 0.19 eV in PBEsol. Its other charges were started only there, and on another site its levels may differ.", "The defect's levels aren't settled, since r²SCAN puts Lu's 4f levels so high that they make much of the valence-band top, and would take a hole that belongs elsewhere.", "What follows is what came out all the same, and none of it is settled. As the Fermi level rises through the gap, the defect's charge goes from +2 to +1, then 0, then −1, then −2. (+2/+1) lies 1.19 eV above the valence-band top and 5.01 eV below the conduction-band bottom. (+1/0) lies 1.56 eV above the valence-band top and 4.64 eV below the conduction-band bottom. (0/−1) lies 2.41 eV above the valence-band top and 3.79 eV below the conduction-band bottom. (−1/−2) lies 5.24 eV above the valence-band top and 0.96 eV below the conduction-band bottom.", "At a charge of +2, it has 5 O at 1.75 to 1.82 Å, where Hf had 6 O at 2.05 to 2.14 Å (of which 1 O is now 2.50 Å away), and lies 0.3 Å off the site. At a charge of +1, with one unpaired electron and 81% of the atoms' spin on one Cr, it has 5 O at 1.77 to 2.00 Å, where Hf had 6 O at 2.05 to 2.14 Å (of which 1 O is now 2.41 Å away). At a charge of 0, with two unpaired electrons and 94% of the atoms' spin on one Cr, it has 6 O at 1.90 to 2.09 Å, where Hf had 6 O at 2.05 to 2.14 Å. At a charge of −1, with three unpaired electrons and 97% of the atoms' spin on one Cr, it has 6 O at 1.99 to 2.13 Å, where Hf had 6 O at 2.05 to 2.14 Å. At a charge of −2, with four unpaired electrons and 95% of the atoms' spin on one Cr, it has 6 O at 2.03 to 2.41 Å, where Hf had 6 O at 2.05 to 2.14 Å.", "Formation energy, not settled: 0.30 eV with the Fermi level in mid-gap (−1.76 eV at the valence-band top and −3.76 eV at the conduction-band bottom), under the conditions of growth that favour the defect most, with chemical potentials, counted from the elements at 0 K, of −4.60 eV for Cr and −9.34 eV for Hf, in equilibrium with O₂ gas at 1000 K and 1 bar, solid Lu₂O₃ from the Materials Project and solid LuCrO₃ from the Materials Project. Where the energy is below zero, the defect would form until it had moved the Fermi level.", "At a charge of 0 the defect can capture an electron from the conduction-band bottom, which frees 3.79 eV. Its luminescence isn't settled, since its levels aren't, so these numbers are only for information. The atoms then move, by 1.4 amu^½ Å in mass-weighted distance, and give 0.95 eV to phonons, so the emission peaks at 2.84 eV. Of that relaxation, 0.36 eV is the correction for the cell's size, mostly for the ions' polarisation beyond it. The motion and its forces are only those within the cell. By the forces that set off that motion, the phonons' mean energy is 78 meV, and so the Huang–Rhys factor is 12. That makes the band 0.64 eV wide at half its height in the cold, and 0.67 eV at 300 K. The two states' parabolas cross 2.1 eV up, which is the classical barrier to capture without light. Any error in HSE06's gap passes into these energies.", "At a charge of 0 and −2 at least one starting structure didn't settle, or rearranged the whole cell, and is left out. Where Cr has a partly filled d or f shell, its levels are less sure, since r²SCAN misplaces such a shell."]}, "run_times": {"this_property": ["Our DFT code, r²SCAN single point (19 atoms, 48 k-points): 23 s on 4 vCPUs (AMD EPYC).", "Our DFT code, HSE06 single point with band energies (19 atoms, 3×3×3 k-mesh, bands at 6 k-points): 2.7 min on 16 vCPUs (AMD EPYC).", "Our DFT code, r²SCAN single point with band energies (19 atoms, 100 k-points, bands at 4 k-points): 15 s on 16 vCPUs (AMD EPYC).", "Our DFT code, r²SCAN DFPT Γ-point phonons, permittivity and Born charges with their ground state (19 atoms, 48 k-points, further k-points of its own for the field's response): 81 s on 16 vCPUs (AMD EPYC).", "pydefect, finite-size charge corrections, 27 runs: 2 to 3 s each on 4 vCPUs, summing to 62 s.", "Its runs, timed or not, include those on the perfect crystal, and any on an element, but not those behind its hull of competing phases."]}}